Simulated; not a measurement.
{"formula": "Fr3EuF6", "space_group": "R-3m", "property": "Mössbauer parameters", "of": {"nucleus": "151Eu"}, "method": {"name": "r²SCAN", "program": "dft", "known_error": "In our tests its isomer shifts missed 26 measured ones by 1.3 mm/s on average, of a range of 14."}, "notes": ["The parameters are for atoms at rest. Velocities are for the γ ray of 21.54 keV. The coupling is eQVzz, for the ground level's tabulated quadrupole moment Q of +903 mb (Stone, IAEA, INDC(NDS)-0833, 2021).", "The isomer shift is against EuF₃, from the density at the nucleus by a straight line that is fitted to the measured shifts of 26 sites. It spreads the shifts of Eu(II) about half as widely again as they are measured. For Eu(III) it has held only in oxides and a fluoride. Beside Cl and Br, r²SCAN left that ion partly divalent, and its shift 4 mm/s too low. We haven't compared this nucleus's calculated couplings with measured ones.", "Spin–orbit coupling is left out, which can move the gradients at and beside Eu. In our tests it moved some heavy elements' by next to nothing, and Bi's in Bi₂Se₃ by over half.", "The gradients are those of the magnetic state, whose order, uneven filling of the orbitals or slight distortion can give a site a gradient or an asymmetry that the structure's symmetry forbids.", "The remaining notes are on the crystal's structure and ground state.", "Nearly all the compounds of Fr from which the hull is built are copies of like elements' compounds, so a missing competing phase is likelier than usual.", "r²SCAN puts Eu's filled 4f levels too high, which narrows the gap of a compound of divalent Eu or closes it, and its volume can be 5% too small. It also binds trivalent Eu too weakly, by about 0.6 eV for each Eu atom beyond its usual error, in our test against measurement.", "Beside the open 4f shell of trivalent Ce, Eu or Yb, the gap in r²SCAN usually opens at the 4f levels, and was 4 to 8 times too narrow in our tests on five oxides.", "With spin–orbit coupling a gap in r²SCAN is usually too narrow, so it needn't be nearer the real one than the gap without.", "r²SCAN can choose the wrong magnetic order, or give one to a crystal that really has none."], "caution": "The crystal's structure or ground state is in some doubt; see the notes after the results.", "structure": {"cell": {"a": 6.838, "c": 20.18}, "sites": [["Fr", "3a", 0, 0, 0], ["Fr", "6c", 0, 0, 0.2207], ["Eu", "3b", 0, 0, 0.5], ["F", "18h", 0.1588, 0.8412, 0.5594]], "relaxed_in": "r²SCAN", "starting_structure": "a guess, made by putting other elements into another crystal's structure, with its cell estimated from like compounds, by learned potentials and a fit to DFT's volumes"}, "values": {"sites": {"Eu": {"isomer_shift_mm_per_s": 2.3, "quadrupole_coupling_mm_per_s": null}}}, "ground_state": {"method": "r²SCAN", "program": "dft", "energy_above_hull_meV_per_atom": 0, "magnetic_order": "ferromagnetic", "kind_of_order_is_decided_in_this_method": false}, "notes_on_the_results": {"notes": ["At Eu the calculation gives a quadrupole coupling eQVzz of +9.70 mm/s, from Vzz = +7.72 along c and η = 0, with Vzz in 10²¹ V/m².", "No quadrupole coupling is given as a value, since the f shell isn't half full, and this calculation can't be relied on for which of its orbitals are filled.", "No hyperfine field is given, since in our tests at Eu and Gd its contact part was 3 to 8 times the whole measured field.", "The remaining notes are on the crystal's structure and ground state.", "The crystal's relaxation began in space group Fm-3m with 10 atoms in the primitive cell, and didn't keep that symmetry.", "Its Eu has a moment of about 6 μB, which marks it as trivalent, or nearly so. The real trivalent ion has no moment in its ground state, since its orbital moment, which is left out here, cancels its spin. r²SCAN also puts its one empty majority-spin 4f level at or just above the Fermi level, which closes any real gap or makes it far too narrow.", "The magnetic order is undecided, since the lowest states are too close to rank with confidence."]}, "run_times": {"this_property": ["r²SCAN single point with electric field gradients (10 atoms, 200 k-points, spin-polarised): 80 s on 4 vCPUs (Intel Xeon)."]}}